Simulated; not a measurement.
{"material": "amorphous SiO₂/largely crystalline HfO₂ with an oxide layer of 50% Mo and 50% Tm", "family": "dipole layers between amorphous silica and largely crystalline hafnia", "design": {"dopant": "Mo", "codopant": "Tm", "share": 50}, "added_cations_1e14_per_cm2": {"Mo": 3.63, "Tm": 3.63}, "method": "Learned potentials made this structure. NEP89 quenched the two films, and PET-MAD relaxed them, and then, with every mass set to 25 u, melted the middle of the stack at 5000 K, held it at 3200 K for 4.5 ps, cooled it to 1400 K in 9 ps and then to 100 K, and relaxed it. r²SCAN in our DFT code at 500 eV (PAW, Γ point, dipole correction) then relaxed it for up to 12 steps, towards 0.12 eV/Å. Atoms tagged 0 stayed where the potentials put them, and those tagged 2 moved as one body. The undoped stacks' and crystalline oxides' values were calculated beforehand in our DFT code, with the same PAW files. A threshold shift is the vacuum step of a blank, which is the same stack with a layer of HfO₂, less this stack's. The learned potential is poor for open 4f shells, so it melted Lu in place of Tm, and only the DFT relaxation tells the two apart. There Tm is trivalent, with its 4f electrons held in the core, so their levels are left out of the gap.", "check_against_measurements": "This method missed its check: for six elements, differences between mean shifts were 0.32 V off, where 0.25 was allowed and predicting no change gives 0.44. That supports a large change's direction, and not its size. The other quantities are unchecked. No measured shift was compared for Mo. No measured shift was compared for Tm.", "limits": "There is no silicon channel, gate metal or fixed charge, and the layer was put at the interface by hand. The potentials have no explicit long-range electrostatics. PET-MAD's energies favour large dipoles more than r²SCAN's do, so it probably exaggerates differences between layers. The slab's free faces can set its gap. The melt's height is fixed by an assumed volume for each oxide, which the added thickness mostly repeats.", "note": "This is one small glass. Its step scatters from glass to glass by 0.6 to 1.2 V, depending on the layer, so only the mean of many is a prediction. A state's shares are as our DFT code divides it among the atoms, and another division would give other shares.", "caution": "Some of these results are doubtful; see the notes after them.", "zero_of_the_shifts": "The blank only adds HfO₂ to HfO₂, which should shift nothing, yet its vacuum step lies 0.26 ± 0.05 V from that of the stack with no layer, for an unknown cause. So the zero of these shifts is unsure by about that much, and those from the blank were mostly more negative than the measured ones. This layer's mean shift is negative from the blank and positive from the stack with no layer, so the calculation doesn't show which way it moves a threshold.", "threshold_shift_of_all_cells_V": {"mean": -0.023, "standard_error": 0.073, "cells": 126, "mean_from_the_stack_with_no_layer": 0.239}, "r2SCAN": {"vacuum_step_hafnia_less_silica_eV": -1.093, "slab_gap_eV": 2.8, "highest_filled_state_shares": {"O": 0.95, "Si": 0.0, "Hf": 0.05, "Tm": 0.0, "Mo": 0.0}, "lowest_empty_state_shares": {"O": 0.38, "Si": 0.0, "Hf": 0.03, "Tm": 0.02, "Mo": 0.57}, "threshold_shift_V": -0.534, "largest_force_left_eV_per_angstrom": 0.084, "dopants": {"Mo": {"effective_coordination_number": 4.24, "oxygen_bond_angstrom": 1.804, "share_of_its_oxygens_on_Si": 0.06, "share_of_its_oxygens_on_Hf": 0.39}, "Tm": {"effective_coordination_number": 5.81, "oxygen_bond_angstrom": 2.26, "share_of_its_oxygens_on_Si": 0.15, "share_of_its_oxygens_on_Hf": 0.4}}, "Si_O_Si_bridges": 45, "oxygens_on_one_Si": 6, "O_O_bonds": 0}, "structure_from_the_learned_potentials": {"cell_angstrom": [10.5, 10.5, 30.0], "elements": "O O O Si O Si Si Si O O O O O O Si O Si Si O O O O O O Si O Si O O Si Si Si O Si O O O Si Si O O O O O O O O Si O O O Si O Si O O O O O O Si O Si O Si O Si O Si O Si O O O O O O O Hf O O O O O O Hf Hf Hf O Hf O Hf O O Hf O O O O O O O O O O Hf O O Hf O O O O Hf O Hf Hf O O O O Hf O Hf O O Hf O O O Hf Hf O O Hf Hf Hf Hf O Hf Hf O O Hf O Tm Tm Tm O O O O Mo O O O O O O O Tm O Mo O Mo O O O O Mo", "tags": "10100011111111100111100011000101010111110011101110101110000000100111000011211211212212221111122212121121122211221111222221211221111121222221222111111111111111111111111111", "positions_angstrom": [[6.13, 7.843, 11.321], [4.009, 0.845, 5.766], [5.588, 1.689, 10.654], [4.506, 9.771, 5.88], [3.148, 3.468, 6.233], [2.521, 4.906, 6.829], [3.443, 4.977, 9.825], [8.41, 3.032, 9.064], [7.572, 10.43, 10.76], [9.898, 5.357, 11.368], [4.527, 5.568, 18.674], [3.259, 0.78, 16.476], [10.461, 2.567, 12.884], [8.287, 7.633, 15.114], [7.423, 3.304, 13.441], [4.399, 2.02, 8.126], [7.486, 9.611, 6.072], [5.25, 2.626, 9.382], [1.659, 9.687, 12.322], [5.328, 10.149, 12.297], [6.014, 8.103, 13.76], [7.993, 0.663, 5.93], [10.472, 0.589, 6.315], [8.596, 8.468, 5.658], [5.162, 8.526, 12.417], [7.42, 5.942, 10.267], [9.773, 7.464, 6.213], [3.448, 8.718, 5.169], [9.188, 4.302, 8.343], [5.999, 0.184, 10.914], [3.411, 1.947, 6.828], [8.284, 5.538, 11.609], [0.634, 7.739, 5.324], [8.848, 9.693, 11.403], [2.069, 1.305, 7.486], [1.217, 7.095, 12.215], [2.022, 5.138, 10.628], [7.679, 7.899, 13.657], [0.974, 5.526, 11.854], [9.0, 2.746, 10.547], [2.666, 6.396, 6.121], [0.243, 10.16, 8.711], [8.098, 6.584, 12.814], [4.127, 3.552, 10.072], [0.663, 0.035, 15.011], [9.349, 5.873, 6.141], [5.395, 9.844, 9.701], [2.052, 8.285, 11.545], [8.415, 9.114, 12.854], [8.902, 1.745, 8.209], [6.756, 3.192, 8.966], [9.834, 4.478, 6.854], [4.582, 5.924, 10.488], [9.346, 1.927, 11.931], [9.867, 0.424, 11.601], [1.863, 9.152, 7.009], [10.144, 7.732, 7.79], [6.03, 9.548, 5.299], [9.42, 3.087, 6.049], [0.948, 4.583, 7.003], [9.185, 1.55, 6.609], [3.348, 5.159, 8.187], [5.971, 6.691, 10.208], [7.209, 9.273, 7.635], [2.166, 7.961, 5.895], [7.994, 1.881, 12.867], [0.093, 8.609, 9.167], [1.265, 4.799, 13.262], [1.078, 0.036, 7.371], [4.611, 9.432, 7.478], [5.838, 8.989, 8.433], [5.655, 7.423, 8.821], [9.45, 8.586, 10.35], [10.427, 5.291, 15.923], [1.657, 4.308, 24.778], [5.554, 0.996, 21.242], [8.407, 2.764, 19.345], [4.096, 0.799, 24.828], [9.928, 4.03, 19.474], [4.124, 3.633, 16.619], [1.692, 2.562, 22.822], [9.557, 9.31, 19.534], [1.656, 0.808, 24.775], [6.909, 7.803, 24.779], [6.871, 7.076, 18.738], [5.534, 4.302, 23.305], [0.286, 4.305, 23.303], [8.202, 6.051, 24.403], [8.175, 7.63, 21.112], [7.005, 2.393, 20.74], [5.023, 7.189, 20.882], [3.278, 6.428, 20.159], [0.975, 2.9, 18.899], [4.099, 4.301, 24.829], [5.534, 0.8, 23.306], [9.347, 0.804, 24.831], [6.031, 5.533, 16.087], [1.694, 9.553, 22.821], [0.858, 0.932, 21.113], [9.35, 4.303, 24.828], [3.171, 1.77, 19.319], [0.668, 7.848, 20.992], [9.665, 2.556, 23.013], [3.16, 9.229, 14.711], [8.345, 1.003, 21.237], [8.2, 9.551, 24.404], [9.67, 9.556, 23.015], [4.417, 2.551, 23.015], [7.992, 9.66, 20.891], [4.925, 7.68, 16.954], [6.944, 6.054, 22.82], [9.668, 6.054, 23.01], [4.856, 9.906, 17.876], [1.007, 6.49, 17.138], [3.204, 9.594, 20.174], [9.68, 7.19, 19.735], [8.199, 2.553, 24.406], [4.419, 9.55, 23.013], [6.945, 9.548, 22.822], [6.908, 4.305, 24.776], [1.658, 7.802, 24.772], [0.204, 3.705, 14.511], [1.695, 6.05, 22.816], [1.838, 1.662, 17.491], [6.45, 9.526, 19.656], [4.419, 6.051, 23.013], [0.283, 0.807, 23.305], [6.178, 1.812, 18.884], [8.548, 5.451, 19.901], [6.131, 4.267, 21.089], [1.25, 9.72, 20.281], [1.996, 2.812, 20.712], [9.35, 7.801, 24.825], [7.971, 3.738, 17.068], [0.286, 7.802, 23.3], [5.537, 7.8, 23.306], [2.95, 6.05, 24.401], [2.949, 2.552, 24.404], [4.099, 7.8, 24.829], [6.766, 6.141, 20.671], [2.95, 9.55, 24.403], [6.942, 2.551, 22.823], [6.906, 0.802, 24.776], [4.608, 0.384, 19.602], [0.495, 5.696, 18.975], [3.048, 9.016, 16.962], [4.603, 2.072, 15.21], [8.302, 5.68, 15.92], [0.29, 3.959, 21.191], [1.179, 10.346, 18.172], [8.926, 1.01, 17.3], [7.504, 9.203, 17.012], [7.545, 2.086, 17.525], [1.086, 2.676, 15.963], [1.53, 8.274, 9.971], [5.984, 3.138, 14.085], [2.457, 7.389, 18.593], [2.985, 1.401, 13.816], [1.09, 8.282, 16.375], [8.588, 4.009, 14.449], [9.854, 9.406, 17.027], [2.936, 6.041, 16.247], [2.072, 10.398, 13.99], [6.412, 1.523, 16.294], [4.476, 5.37, 16.889], [3.636, 8.127, 11.973], [7.453, 4.259, 12.13], [9.594, 7.336, 17.689], [2.944, 4.557, 20.612], [6.206, 8.546, 17.929]]}, "structure_after_r2SCAN": {"cell_angstrom": [10.5, 10.5, 30.0], "elements": "O O O Si O Si Si Si O O O O O O Si O Si Si O O O O O O Si O Si O O Si Si Si O Si O O O Si Si O O O O O O O O Si O O O Si O Si O O O O O O Si O Si O Si O Si O Si O Si O O O O O O O Hf O O O O O O Hf Hf Hf O Hf O Hf O O Hf O O O O O O O O O O Hf O O Hf O O O O Hf O Hf Hf O O O O Hf O Hf O O Hf O O O Hf Hf O O Hf Hf Hf Hf O Hf Hf O O Hf O Tm Tm Tm O O O O Mo O O O O O O O Tm O Mo O Mo O O O O Mo", "tags": "10100011111111100111100011000101010111110011101110101110000000100111000011211211212212221111122212121121122211221111222221211221111121222221222111111111111111111111111111", "positions_angstrom": [[6.056, 7.85, 11.35], [4.009, 0.845, 5.766], [5.617, 1.7, 10.61], [4.506, 9.771, 5.88], [3.148, 3.468, 6.233], [2.521, 4.906, 6.829], [3.401, 4.973, 9.821], [8.386, 3.039, 9.034], [7.511, 10.347, 10.649], [9.8, 5.396, 11.445], [4.314, 5.532, 18.478], [2.958, 0.722, 16.203], [10.371, 2.476, 12.797], [8.31, 7.804, 15.048], [7.269, 3.184, 13.303], [4.399, 2.02, 8.126], [7.486, 9.611, 6.072], [5.248, 2.652, 9.362], [1.532, 9.677, 12.219], [5.291, 10.185, 12.271], [5.958, 8.174, 13.766], [7.993, 0.663, 5.93], [10.472, 0.589, 6.315], [8.596, 8.468, 5.658], [5.09, 8.57, 12.422], [7.369, 6.001, 10.333], [9.773, 7.464, 6.213], [3.448, 8.718, 5.169], [9.188, 4.302, 8.343], [5.96, 0.181, 10.872], [3.411, 1.947, 6.828], [8.182, 5.511, 11.668], [0.634, 7.739, 5.324], [8.798, 9.631, 11.278], [2.069, 1.305, 7.486], [1.192, 7.069, 12.181], [1.946, 5.121, 10.563], [7.602, 7.914, 13.615], [0.921, 5.508, 11.816], [8.964, 2.739, 10.506], [2.666, 6.396, 6.121], [0.243, 10.16, 8.711], [7.894, 6.421, 13.01], [4.123, 3.566, 10.071], [0.422, 0.003, 14.851], [9.349, 5.873, 6.141], [5.314, 9.828, 9.691], [2.004, 8.272, 11.508], [8.374, 8.985, 12.692], [8.902, 1.745, 8.209], [6.741, 3.226, 8.916], [9.834, 4.478, 6.854], [4.507, 5.956, 10.491], [9.263, 1.856, 11.843], [9.794, 0.367, 11.492], [1.863, 9.152, 7.009], [10.144, 7.732, 7.79], [6.03, 9.548, 5.299], [9.42, 3.087, 6.049], [0.948, 4.583, 7.003], [9.185, 1.55, 6.609], [3.348, 5.159, 8.187], [5.905, 6.709, 10.229], [7.209, 9.273, 7.635], [2.166, 7.961, 5.895], [7.882, 1.773, 12.737], [0.105, 8.598, 9.137], [1.252, 4.71, 13.164], [1.078, 0.036, 7.371], [4.611, 9.432, 7.478], [5.838, 8.989, 8.433], [5.655, 7.423, 8.821], [9.435, 8.525, 10.272], [10.245, 5.313, 15.618], [1.27, 4.264, 24.489], [5.147, 1.003, 20.954], [8.176, 2.595, 19.219], [3.709, 0.755, 24.539], [9.583, 4.005, 19.094], [3.975, 3.611, 16.413], [1.305, 2.518, 22.533], [9.249, 9.254, 19.34], [1.269, 0.764, 24.486], [6.522, 7.759, 24.49], [6.668, 7.117, 18.496], [5.146, 4.258, 23.016], [-0.102, 4.261, 23.014], [7.815, 6.008, 24.114], [7.846, 7.566, 20.875], [6.655, 2.341, 20.489], [4.712, 7.168, 20.644], [2.981, 6.364, 19.931], [0.613, 2.816, 18.608], [3.712, 4.257, 24.54], [5.146, 0.757, 23.017], [8.959, 0.76, 24.542], [5.886, 5.504, 15.912], [1.307, 9.509, 22.532], [0.515, 0.87, 20.817], [8.962, 4.259, 24.539], [2.839, 1.751, 19.0], [0.356, 7.774, 20.716], [9.278, 2.512, 22.724], [2.988, 9.224, 14.514], [7.936, 0.924, 21.078], [7.813, 9.507, 24.115], [9.283, 9.512, 22.726], [4.03, 2.507, 22.726], [7.689, 9.594, 20.65], [4.68, 7.639, 16.737], [6.556, 6.01, 22.53], [9.281, 6.01, 22.72], [4.603, 9.918, 17.57], [0.8, 6.439, 16.908], [2.887, 9.588, 19.852], [9.352, 7.143, 19.466], [7.812, 2.509, 24.117], [4.031, 9.506, 22.724], [6.558, 9.504, 22.533], [6.521, 4.261, 24.486], [1.271, 7.758, 24.483], [0.06, 3.676, 14.365], [1.307, 6.006, 22.527], [1.526, 1.534, 17.29], [6.113, 9.504, 19.424], [4.032, 6.007, 22.724], [-0.105, 0.763, 23.016], [5.972, 1.769, 18.576], [8.218, 5.39, 19.646], [5.793, 4.222, 20.802], [0.911, 9.654, 19.994], [1.599, 2.769, 20.427], [8.963, 7.757, 24.536], [8.154, 3.815, 17.078], [-0.102, 7.758, 23.011], [5.15, 7.756, 23.017], [2.562, 6.006, 24.112], [2.561, 2.509, 24.115], [3.711, 7.756, 24.54], [6.45, 6.092, 20.4], [2.563, 9.506, 24.114], [6.555, 2.508, 22.534], [6.518, 0.758, 24.486], [4.287, 0.37, 19.298], [0.202, 5.661, 18.72], [2.795, 8.946, 16.75], [4.41, 2.023, 15.032], [8.127, 5.644, 15.673], [-0.083, 3.908, 20.865], [0.907, 10.202, 17.897], [8.763, 0.967, 17.076], [7.21, 9.274, 16.761], [7.479, 2.126, 17.362], [0.909, 2.676, 15.786], [1.534, 8.237, 9.924], [5.782, 3.037, 13.831], [2.207, 7.319, 18.348], [2.771, 1.431, 13.607], [0.879, 8.179, 16.067], [8.397, 3.846, 14.353], [9.54, 9.256, 16.498], [2.751, 5.974, 16.039], [1.888, 10.431, 13.877], [6.366, 1.77, 16.053], [4.298, 5.344, 16.689], [3.578, 8.168, 11.963], [7.363, 4.179, 12.022], [9.366, 7.293, 17.425], [2.6, 4.496, 20.33], [5.949, 8.558, 17.686]]}, "notes_on_the_results": {"known_limit": "Where our DFT code holds a lanthanide's 4f shell in the core, it uses pslibrary's PAW files with an added f projector. That projector was set by agreement with VASP, so a repeat in VASP isn't wholly independent. "}, "run_times": ["melt and quench of 2 cells with the learned potential PET-MAD, 64 runs (170 atoms): 2,460 to 6,256 s each on 4 vCPUs (AMD EPYC, Intel Xeon).", "r²SCAN relaxation in our DFT code, 127 runs (170 atoms): 142 to 1,276 s each on 16 vCPUs (AMD EPYC, Intel Xeon).", "HSE06 single point in our DFT code, 4 runs (170 atoms): 620 to 1,234 s each on 16 vCPUs (AMD EPYC, Intel Xeon)."]}